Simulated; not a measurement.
{"formula": "RbPb2Br5", "space_group": "I4/mcm", "property": "the gap in a hybrid that is tuned to an exact condition in this crystal", "method": {"name": "an optimally tuned hybrid, starting from the crystal as relaxed in r²SCAN+rVV10", "program": "Our DFT code; Quantum ESPRESSO 7.5 and the patched development version 8.0dev_s227 for the tuning; Wannier90 4.0.3", "run_in": "an optimally tuned hybrid with spin–orbit coupling", "in_general": "It is a PBE-based variant of Wing et al.'s hybrid (arXiv:2012.03278). Exact exchange has a share 1/ε∞ at long range. At short range it is tuned until removing an electron from a valence Wannier function costs its level's depth. Elements beyond Ni bring spin–orbit coupling. On 16 simple solids' measured cells, ours missed measured gaps by 0.13 eV on average, 0.4 at worst, allowing for omitted zero-point motion. Quantum ESPRESSO gives the energies, Wannier90 the function, pydefect the images' term and our DFT code the bands. Our own scripts find the share and the function's level and spread, and take spin–orbit coupling and off-mesh edges from a simpler hybrid.", "caveats": ["With r²SCAN's permittivity in place of a hybrid's, this version's gaps lay 0.1 eV under the published method's on average in 16 solids, and 0.3 eV under at most."]}, "notes": ["The crystal as relaxed in r²SCAN+rVV10 was calculated, with no atom moved, in a hybrid based on PBE whose share of exact exchange changes smoothly with the distance between electrons, from one value to another, and is half-way at 1.3 Å. That distance, set by a range parameter of 0.2 per bohr, is held fixed. Quantum ESPRESSO and Wannier90 tuned the share, and our DFT code gave the bands.", "The share at short range was tuned on a Wannier function of the topmost isolated valence bands (15 per formula unit), the one whose mean level was highest in a first trial. Its centre is at Br, and its spread is 2.22 Å².", "None of the solids behind this hybrid's stated error has an element beyond Ba, so its error here may be larger."], "structure": {"cell": {"a": 8.394, "c": 14.41}, "sites": [["Rb", "4a", 0, 0, 0.25], ["Pb", "8h", 0.1633, 0.6633, 0], ["Br", "4c", 0, 0, 0], ["Br", "16l", 0.1549, 0.6549, 0.3629]], "relaxed_in": "r²SCAN+rVV10", "starting_structure": "a measured one from the Crystallography Open Database"}, "values": {"band_gap_by_the_optimally_tuned_hybrid_in_eV": 4.09, "excess_of_the_least_direct_gap_over_the_band_gap_by_the_optimally_tuned_hybrid_in_eV": 0.14, "tuned_share_of_exact_exchange_at_short_range_in_%": 39.6, "spread_of_the_Wannier_function_that_it's_tuned_on_in_Å²": 2.22}, "notes_on_the_results": {"notes": ["At long range the share is 22.0%, the inverse of the electronic permittivity, which by perturbation theory in r²SCAN is 4.54, the mean of the principal values 3.82, 4.89 and 4.89.", "In exact theory, taking an electron out of the highest filled level costs just that level's depth. A solid's bands are too spread out to show whether a hybrid obeys this, so it is asked of the function. In a cell of 64 atoms, with 0.36 eV added for the hole's periodic images, taking the electron out cost 0.24 eV more than the depth at a share of 29%, and 0.01 eV less than the depth at a share of 40%. A straight line through those gives the tuned share, 39.6%. An error of a tenth in the images' term would move that by 1.6 points.", "Band gap in the tuned hybrid, with spin–orbit coupling: 4.09 eV, indirect, from a point near k = (0.56, 0, 0.03) to the zone-boundary point k = (0, 0, 1). The least direct gap is 4.23 eV, at the zone-boundary point k = (0, 0, 1). Without the coupling the band gap is 4.70 eV. The change that the coupling makes was found on a coarser k-mesh. Here k is in the reciprocal axes of the conventional cell."]}, "run_times": {"this_calculation": ["Our DFT code, r²SCAN DFPT permittivity and Born charges with their ground state (16 atoms, 16 k-points, further k-points of its own for the field's response): 14 s on 16 vCPUs (Intel Xeon).", "pydefect, image-charge correction: 2 s on 4 vCPUs (Intel Xeon).", "Our DFT code, PBE-based global hybrid single point with band energies, 2 runs (16 atoms): 47 s (2×2×2 k-mesh, bands at 2 k-points) and 56 s (16 k-points, bands at 3 k-points) on 16 vCPUs.", "Our DFT code, range-separated hybrid single point, 2 runs (16 atoms): 27 s (2×2×2 k-mesh) and 42 s (16 k-points) on 16 vCPUs (Intel Xeon).", "Our DFT code, r²SCAN+SOC single point with band energies (16 atoms, 16 k-points, with a search for the band edges over many further k-points): 35 s on 16 vCPUs (AMD EPYC).", "Our DFT code, PBE-based global hybrid+SOC single point with band energies (16 atoms, 2×2×2 k-mesh, bands at 1 k-point): 2.9 min on 32 vCPUs (AMD EPYC)."]}}